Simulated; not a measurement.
{"series": "Adatoms on Ni(100)", "what_changes": "the adatom", "about": "These values are gathered from the members' own records, and the series may have further members that aren't given here. A pair of members is compared in the methods that have both. The methods disagree on it if two put it in opposite orders, each by more than any stated margin, and it's otherwise too close to tell if one is within that margin. Signs are counted likewise. A percentage is null where the mean size is within the margin. Agreement between methods doesn't show that they're right.", "quantities": [{"quantity": "barrier for hopping, in the easiest direction, in eV", "methods_and_checks": ["Plane-wave PAW in the DFT code. Sites and paths were searched on a learned potential that was corrected to each member's first method, and were converged in every semilocal one, while any hybrid's values are single points. A barrier for hopping is the highest saddle on the lowest route that was found from the adatom's lowest site to a copy of it, less that site's energy. On flat faces, mostly of metals, r²SCAN+rVV10's barriers have a median error of 26% against 87 measurements, which misses our mark of 20%."], "members": [{"member": "H", "RPBE": 0.069, "r²SCAN+rVV10": 0.082}, {"member": "B", "r²SCAN+rVV10": 1.037}, {"member": "N", "RPBE": 1.37, "r²SCAN+rVV10": 1.63}, {"member": "O", "RPBE": 0.569, "r²SCAN+rVV10": 0.806}, {"member": "F", "RPBE": 0.15, "r²SCAN+rVV10": 0.046}, {"member": "Na", "RPBE": 0.073, "r²SCAN+rVV10": 0.068}, {"member": "Mg", "RPBE": 0.321, "r²SCAN+rVV10": 0.355}, {"member": "Al", "RPBE": 0.618, "r²SCAN+rVV10": 0.68}, {"member": "Si", "RPBE": 0.976, "r²SCAN+rVV10": 1.034}, {"member": "P", "RPBE": 1.245, "r²SCAN+rVV10": 1.304}, {"member": "S", "RPBE": 1.062, "r²SCAN+rVV10": 1.101}, {"member": "Cl", "RPBE": 0.122, "r²SCAN+rVV10": 0.297}, {"member": "Ti", "RPBE": 0.607, "r²SCAN+rVV10": 0.526}, {"member": "V", "note": "Its own record lists a doubt.", "RPBE": 0.663, "r²SCAN+rVV10": 0.55}, {"member": "Cr", "RPBE": 0.424, "r²SCAN+rVV10": 0.403}, {"member": "Mn", "RPBE": 0.463, "r²SCAN+rVV10": 0.51}, {"member": "Fe", "RPBE": 0.701, "r²SCAN+rVV10": 0.728}, {"member": "Co", "RPBE": 0.746, "r²SCAN+rVV10": 0.741}, {"member": "Ni", "RPBE": 0.703, "r²SCAN+rVV10": 0.759}, {"member": "Cu", "RPBE": 0.482, "r²SCAN+rVV10": 0.582}, {"member": "Zn", "RPBE": 0.381, "r²SCAN+rVV10": 0.509}, {"member": "Ga", "RPBE": 0.416, "r²SCAN+rVV10": 0.561}, {"member": "Ge", "RPBE": 0.665, "r²SCAN+rVV10": 0.773}, {"member": "Y", "RPBE": 0.26, "r²SCAN+rVV10": 0.231}, {"member": "Zr", "note": "Its own record lists a doubt, and the adatom is only metastable on the surface.", "RPBE": 0.562, "r²SCAN+rVV10": 0.491}, {"member": "Nb", "RPBE": 0.924, "r²SCAN+rVV10": 0.878}, {"member": "Ru", "RPBE": 0.848, "r²SCAN+rVV10": 0.857}, {"member": "Rh", "RPBE": 0.835, "r²SCAN+rVV10": 0.9}, {"member": "Pd", "RPBE": 0.635, "r²SCAN+rVV10": 0.773}, {"member": "Ag", "RPBE": 0.317, "r²SCAN+rVV10": 0.413}, {"member": "In", "RPBE": 0.214, "r²SCAN+rVV10": 0.322}, {"member": "Sn", "RPBE": 0.447, "r²SCAN+rVV10": 0.526}, {"member": "Sb", "RPBE": 0.729, "r²SCAN+rVV10": 0.803}, {"member": "Hf", "RPBE": 0.678, "r²SCAN+rVV10": 0.632}, {"member": "Ta", "RPBE": 1.072, "r²SCAN+rVV10": 1.049}, {"member": "Re", "note": "Its own record lists a doubt, and the adatom is only metastable on the surface. A rearranged structure has an adsorption energy of -5.66 eV in RPBE.", "RPBE": 1.158, "r²SCAN+rVV10": 0.995}, {"member": "Os", "RPBE": 1.104, "r²SCAN+rVV10": 1.095}, {"member": "Ir", "RPBE": 1.115, "r²SCAN+rVV10": 1.175}, {"member": "Pt", "RPBE": 0.915, "r²SCAN+rVV10": 1.071}, {"member": "Au", "RPBE": 0.457, "r²SCAN+rVV10": 0.62}, {"member": "Bi", "RPBE": 0.579, "r²SCAN+rVV10": 0.651}], "agreement": {"margin": 0.02, "RPBE against r²SCAN+rVV10": {"on_each_member's_sign": {"agree": 40, "disagree": 0}, "on_each_pair's_order": {"agree": 694, "disagree": 46, "too_close_to_tell": 40}, "mean_difference": -0.0463, "mean_absolute_difference_as_percent_of_the_mean_size": 11.9, "mean_absolute_difference_in_changes_between_members_as_percent_of_their_mean_size": 26.8}}}, {"quantity": "adsorption energy, in eV", "methods_and_checks": ["Plane-wave PAW in the DFT code. Sites and paths were searched on a learned potential that was corrected to each member's first method, and were converged in every semilocal one, while any hybrid's values are single points. An adsorption energy is from the clean slab and the free atom, and is negative where the atom binds. Against 26 measured adsorption energies of metal atoms, nearly all on metals, r²SCAN+rVV10's median error is 26% (0.53 eV; always guessing the measured median gives 15%), and it binds too strongly in 21. That misses our mark of 10%."], "members": [{"member": "H", "RPBE": -2.624, "r²SCAN+rVV10": -2.956}, {"member": "B", "RPBE": -6.526, "r²SCAN+rVV10": -7.003}, {"member": "C", "RPBE": -7.664, "r²SCAN+rVV10": -8.022}, {"member": "N", "RPBE": -5.639, "r²SCAN+rVV10": -5.984}, {"member": "O", "RPBE": -5.202, "r²SCAN+rVV10": -5.891}, {"member": "F", "RPBE": -3.903, "r²SCAN+rVV10": -4.509}, {"member": "Na", "RPBE": -1.998, "r²SCAN+rVV10": -2.48}, {"member": "Mg", "RPBE": -1.946, "r²SCAN+rVV10": -2.679}, {"member": "Al", "RPBE": -3.866, "r²SCAN+rVV10": -4.618}, {"member": "Si", "RPBE": -5.339, "r²SCAN+rVV10": -6.045}, {"member": "P", "RPBE": -5.282, "r²SCAN+rVV10": -5.933}, {"member": "S", "RPBE": -5.408, "r²SCAN+rVV10": -6.178}, {"member": "Cl", "RPBE": -3.349, "r²SCAN+rVV10": -4.265}, {"member": "Ti", "RPBE": -5.192, "r²SCAN+rVV10": -5.344}, {"member": "V", "note": "Its own record lists a doubt.", "RPBE": -4.089, "r²SCAN+rVV10": -4.314}, {"member": "Cr", "RPBE": -2.596, "r²SCAN+rVV10": -3.031}, {"member": "Mn", "RPBE": -3.126, "r²SCAN+rVV10": -3.809}, {"member": "Fe", "RPBE": -3.837, "r²SCAN+rVV10": -4.544}, {"member": "Co", "RPBE": -3.555, "r²SCAN+rVV10": -4.241}, {"member": "Ni", "RPBE": -3.522, "r²SCAN+rVV10": -4.167}, {"member": "Cu", "RPBE": -2.788, "r²SCAN+rVV10": -3.733}, {"member": "Zn", "RPBE": -1.328, "r²SCAN+rVV10": -2.225}, {"member": "Ga", "RPBE": -3.263, "r²SCAN+rVV10": -4.134}, {"member": "Ge", "RPBE": -4.552, "r²SCAN+rVV10": -5.383}, {"member": "Y", "RPBE": -5.118, "r²SCAN+rVV10": -5.96}, {"member": "Zr", "note": "Its own record lists a doubt, and the adatom is only metastable on the surface.", "RPBE": -6.164, "r²SCAN+rVV10": -6.584}, {"member": "Nb", "RPBE": -5.634, "r²SCAN+rVV10": -5.972}, {"member": "Ru", "RPBE": -4.523, "r²SCAN+rVV10": -5.344}, {"member": "Rh", "RPBE": -4.238, "r²SCAN+rVV10": -5.002}, {"member": "Pd", "RPBE": -3.084, "r²SCAN+rVV10": -4.307}, {"member": "Ag", "RPBE": -2.133, "r²SCAN+rVV10": -3.096}, {"member": "In", "RPBE": -2.835, "r²SCAN+rVV10": -3.707}, {"member": "Sn", "RPBE": -3.999, "r²SCAN+rVV10": -4.859}, {"member": "Sb", "RPBE": -3.975, "r²SCAN+rVV10": -4.775}, {"member": "Hf", "RPBE": -6.217, "r²SCAN+rVV10": -7.035}, {"member": "Ta", "RPBE": -6.539, "r²SCAN+rVV10": -7.228}, {"member": "Re", "note": "Its own record lists a doubt, and the adatom is only metastable on the surface. A rearranged structure has an adsorption energy of -5.66 eV in RPBE.", "RPBE": -4.393, "r²SCAN+rVV10": -5.14}, {"member": "Os", "RPBE": -5.281, "r²SCAN+rVV10": -6.203}, {"member": "Ir", "RPBE": -5.272, "r²SCAN+rVV10": -6.236}, {"member": "Pt", "RPBE": -4.711, "r²SCAN+rVV10": -5.878}, {"member": "Au", "RPBE": -2.833, "r²SCAN+rVV10": -4.012}, {"member": "Pb", "RPBE": -3.657, "r²SCAN+rVV10": -4.459}, {"member": "Bi", "RPBE": -3.586, "r²SCAN+rVV10": -4.3}], "agreement": {"margin": 0.02, "r²SCAN+rVV10 against RPBE": {"on_each_member's_sign": {"agree": 43, "disagree": 0}, "on_each_pair's_order": {"agree": 851, "disagree": 39, "too_close_to_tell": 13}, "mean_difference": -0.716, "mean_absolute_difference_as_percent_of_the_mean_size": 17.0, "mean_absolute_difference_in_changes_between_members_as_percent_of_their_mean_size": 16.9}}}, {"quantity": "barrier for exchange with a surface atom, in eV", "methods_and_checks": ["Plane-wave PAW in the DFT code. Sites and paths were searched on a learned potential that was corrected to each member's first method, and were converged in every semilocal one, while any hybrid's values are single points. In an exchange the adatom takes a surface atom's place, and that atom becomes the adatom. On flat faces, mostly of metals, r²SCAN+rVV10's barriers have a median error of 26% against 87 measurements, which misses our mark of 20%."], "members": [{"member": "Al", "RPBE": 0.899, "r²SCAN+rVV10": 1.146}, {"member": "Si", "RPBE": 0.696, "r²SCAN+rVV10": 0.918}, {"member": "Ti", "RPBE": 0.936, "r²SCAN+rVV10": 1.173}, {"member": "V", "note": "Its own record lists a doubt.", "RPBE": 0.75, "r²SCAN+rVV10": 1.145}, {"member": "Fe", "RPBE": 1.063, "r²SCAN+rVV10": 1.21}, {"member": "Co", "RPBE": 0.981, "r²SCAN+rVV10": 1.212}, {"member": "Ni", "RPBE": 1.044, "r²SCAN+rVV10": 1.181}, {"member": "Ga", "RPBE": 0.962, "r²SCAN+rVV10": 1.12}, {"member": "Ge", "RPBE": 0.929, "r²SCAN+rVV10": 1.095}, {"member": "Zr", "note": "Its own record lists a doubt, and the adatom is only metastable on the surface.", "RPBE": 0.976}, {"member": "Nb", "RPBE": 0.851, "r²SCAN+rVV10": 1.1}, {"member": "Ru", "RPBE": 0.998, "r²SCAN+rVV10": 1.15}, {"member": "Rh", "RPBE": 1.037, "r²SCAN+rVV10": 1.155}, {"member": "Sb", "RPBE": 1.179, "r²SCAN+rVV10": 1.369}, {"member": "Hf", "RPBE": 1.049, "r²SCAN+rVV10": 1.076}, {"member": "Ta", "RPBE": 0.869, "r²SCAN+rVV10": 1.12}, {"member": "Re", "note": "Its own record lists a doubt, and the adatom is only metastable on the surface. A rearranged structure has an adsorption energy of -5.66 eV in RPBE.", "RPBE": 0.735, "r²SCAN+rVV10": 1.001}, {"member": "Os", "RPBE": 0.9, "r²SCAN+rVV10": 1.028}, {"member": "Ir", "RPBE": 0.942, "r²SCAN+rVV10": 1.053}, {"member": "Pt", "RPBE": 1.064, "r²SCAN+rVV10": 1.168}], "agreement": {"margin": 0.02, "r²SCAN+rVV10 against RPBE": {"on_each_member's_sign": {"agree": 19, "disagree": 0}, "on_each_pair's_order": {"agree": 111, "disagree": 27, "too_close_to_tell": 33}, "mean_difference": 0.186, "mean_absolute_difference_as_percent_of_the_mean_size": 19.8, "mean_absolute_difference_in_changes_between_members_as_percent_of_their_mean_size": 63.8}}}]}